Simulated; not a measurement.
{"formula": "MnCo2", "space_group": "Fd-3m", "property": "plasma frequency and Fermi velocity", "method": {"name": "r²SCAN", "program": "The DFT code and BoltzTraP2 26.3.1", "known_error": "In our tests on 28 metals, its plasma frequencies missed the measured ones by 13% in the median and were mostly too high, most of all in the magnets Fe and FeSn, at 1.7 and 2.6 times the measured."}, "notes": ["BoltzTraP2 interpolated the bands from 256 irreducible k-points. The sums over the Fermi surface are at 300 K, without spin–orbit coupling. The plasma frequency is Drude's, unscreened. All electrons are taken to have one mean free path λ, which isn't calculated. Correlations that make electrons heavier are left out.", "These are the figures of the magnetic order that is given, and can change much with that order.", "The remaining notes are on the crystal's structure and ground state.", "r²SCAN puts the magnetic metals Cr, Fe and Co too low in energy beside many of their compounds, so one that has been made can seem unstable, most of all where that element is among its competing phases.", "r²SCAN can give a metal moments that are too large, or that the real one lacks, and can choose the wrong order.", "r²SCAN's large moments on Mn made several metals' volumes over 5% too large in our tests."], "caution": "The crystal's structure or ground state is in some doubt; see the notes after the results.", "structure": {"origin_choice": 2, "cell": {"a": 6.652}, "sites": [["Mn", "8a", 0.125, 0.125, 0.125], ["Co", "16d", 0.5, 0.5, 0.5]], "relaxed_in": "r²SCAN", "starting_structure": "a calculated one from the Open Quantum Materials Database"}, "values": {"plasma_frequency_eV": 6.21, "rms_fermi_velocity_1e5_m_per_s": 4.67, "resistivity_times_mean_free_path_1e-16_ohm_m2": 7.5, "spin_polarisation_of_current_percent": 50}, "ground_state": {"method": "r²SCAN", "program": "dft", "energy_above_hull_meV_per_atom": 66, "magnetic_order": "ferromagnetic"}, "notes_on_the_results": {"notes": ["The mean plasma frequency is 5.38 eV for the majority spin and 3.10 eV for the minority spin, which add in squares. In these sums the two spins have 0.14 and 0.69 states per eV and atom, with root-mean-square velocities of 9.82 and 2.56 × 10⁵ m/s. With one relaxation time, the current's spin polarisation is 50%, in favour of the majority spin.", "The remaining notes are on the crystal's structure and ground state.", "The crystal lies 66 meV per atom above another structure of this formula, one from our own calculations in space group Cmmm."]}, "run_times": {"this_property": ["r²SCAN single point with band energies, 2 runs (6 atoms, 11×11×11 k-mesh, spin-polarised): 20 s (bands at 104 k-points) and 22 s (bands at 45 k-points) on 4 vCPUs (Intel Xeon).", "r²SCAN single point with band energies, 3 runs (6 atoms, 11×11×11 k-mesh, spin-polarised): from 12 s (bands at 256 k-points) to 25 s (bands at 320 k-points) on 16 vCPUs (Intel Xeon), summing to 54 s.", "BoltzTraP2, band interpolation and Boltzmann transport, 3 runs (6 atoms, 10 bands): from 14 s (104 irreducible k-points) to 15 s (45 irreducible k-points) on 4 vCPUs (AMD EPYC), summing to 43 s.", "Together these used 20 vCPU-minutes."]}}